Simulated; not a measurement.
{"formula": "CuMnP2S6", "space_group": "C2", "property": "lattice thermal conductivity", "of": {"temperature_K": 300}, "method": {"name": "the phonons' Boltzmann equation with three-phonon, four-phonon and isotope scattering but none by spins, and wave-like tunnelling between branches, on forces from r²SCAN+rVV10", "program": "The DFT code, phono3py 4.13 and FourPhonon 1.3, with our own scripts for the force constants", "known_error": "In our tests near 300 K, some in PBEsol, crystals that were too anharmonic for this method or had imaginary modes came out at 0.3 to 4 times the measured value."}, "notes": ["The crystal is taken as perfectly ordered, and any mixing of its elements on one kind of site, as in a solid solution, would usually lower the conductivity, and greatly if their masses differ widely.", "Wavevectors q are in the reciprocal axes of the conventional cell. After ≡ comes the shortest equivalent one.", "The remaining notes are on the crystal's structure and ground state.", "r²SCAN+rVV10 can choose the wrong magnetic order, or give one to a crystal that really has none."], "caution": "Some of these results are doubtful; see the notes after them.", "structure": {"cell": {"a": 6.034, "b": 10.13, "c": 6.846, "beta": 109.54}, "sites": [["Cu", "2a", 0, 0, 0], ["Mn", "2a", 0, 0.6558, 0], ["P", "4c", 0.0536, 0.3279, 0.1695], ["S", "4c", 0.245, 0.4925, 0.2601], ["S", "4c", 0.2449, 0.8306, 0.2328], ["S", "4c", 0.2386, 0.1573, 0.2466]], "relaxed_in": "r²SCAN+rVV10", "starting_structure": "a calculated one, made by putting other elements into a structure from the Materials Project or the Crystallography Open Database and relaxing it with the learned potential PET-OMat"}, "values": {"conductivity_W_per_m_K": null}, "ground_state": {"method": "r²SCAN+rVV10", "program": "dft", "energy_above_hull_meV_per_atom": 25, "magnetic_order": "antiferromagnetic"}, "notes_on_the_results": {"notes": ["The conductivity isn't settled, since at 300 K the calculated widths of its phonons are on average 14.1% of their frequencies, and we trust this perturbation theory only up to 8%. Without four-phonon scattering, whose calculated rates are unsure once they are so high, the mean width would be 7.5%. The fitted force constants give no imaginary phonon.", "Much of the heat would pass by tunnelling between modes, which this method overestimates in a crystal of weakly bound layers, chains or molecules. The solution itself came to 0.55 W/(m K), as a mean over directions. That and the figures below may be far off, and count as no values. In our tests, crystals that were too anharmonic mostly came out at 0.4 to 0.9 times their measured conductivities, but CuI at 4 times. The force constants were fitted to the forces in 70 randomly displaced supercells, without the long-range forces of Born charges, for which the crystal's gap in r²SCAN+rVV10 is too narrow.", "By direction, the solution came to 0.49 W/(m K) along a, 0.80 along b and 0.35 along c. The lowest isn't settled, since much of it is tunnelling between modes, which this method overestimates across weakly bound layers or chains.", "The forces are those of the antiferromagnetic state that was calculated, at 0 K. Its spins then have less symmetry than the crystal, so the fit averages the force constants over their domains, and misses the harmonic forces by 1.5%. Heat that the spins carry is left out, and so is their scattering of phonons. That scattering would lower the lattice's part, above all where the spins are disordered. In our test at 300 K, MnF₂, MnO and MnTe, and NiO and Fe₂O₃ with a U, came out at 0.7 to 1.4 times their measured conductivities, but Cr₂O₃ at 3.4 times.", "The heat capacity is 1.81 MJ/(m³ K). In displacements as large as classical thermal motion's, the cubic forces are 17% of the harmonic ones. The strongest bonds set that figure, which says little of a loosely held atom. Over all the modes, most of which carry little heat, the phonons' widths are on average 14.1% of their frequencies, and would be 7.5% without four-phonon scattering. Four-phonon collisions make 41% of the scattering of those that carry the heat.", "Half of the heat is carried by phonons below 51 cm⁻¹, and nine tenths below 182, in a spectrum that reaches 600 and whose widest gap runs from 442 to 538. Half is carried by free paths of over 4.1 nm, in modes that hold 0.46% of the heat capacity. Half is carried by phonons that are faster than 2.1 km/s, and half by those that live longer than 1.4 ps. These medians follow whichever modes still carry the heat, so more scattering can raise them.", "By frequency, in steps of 50 cm⁻¹ from zero, the shares of the heat are 49, 30, 8, 4, 3 and 4%, with 2% above 300. By branch, counted from the lowest at each wavevector, the first 6 carry 17, 21, 20, 18, 5 and 2%, and the other 24 together 18%.", "These are the 8 modes with the largest shares of the heat on this mesh of 810 wavevectors, each with its number of equivalent wavevectors, its frequency, speed and lifetime, and their joint share: branch 1 at q = (0, 0, 1/9), ×2, 7 cm⁻¹, 1.8 km/s, 80 ps, 7.5%; branch 3 at q = (0, 0, 1/9), ×2, 19 cm⁻¹, 3.1 km/s, 16 ps, 4.7%; branch 1 at q = (1/9, 0, −1/9), ×2, 15 cm⁻¹, 2.5 km/s, 16 ps, 3.6%; branch 3 at q = (0, 1/5, 0), ×2, 42 cm⁻¹, 6.1 km/s, 2.0 ps, 2.8%; branch 4 at q = (0, 2/5, 1/9), ×4, 80 cm⁻¹, 4.9 km/s, 2.2 ps, 2.4%; branch 2 at q = (0, 0, 1/9), ×2, 10 cm⁻¹, 1.4 km/s, 44 ps, 2.4%; branch 3 at q = (0, 1/5, 4/9), ×4, 49 cm⁻¹, 4.9 km/s, 2.3 ps, 2.4%; branch 2 at q = (0, 1/5, 1/9), ×4, 22 cm⁻¹, 2.3 km/s, 7.2 ps, 2.2%. The modes nearest Γ also stand for the longer waves that the mesh misses, so their shares, and those of the lowest frequencies, depend on the mesh. The four-phonon rates are sampled at random, so the lifetime and share of a mode that is scattered mostly that way can be far off.", "It would be 73% higher without four-phonon scattering, the same with one isotope of each element, and the same by relaxation times. Tunnelling between modes gives 50% of it, or 0.27 W/(m K), which is left out of the shares of the heat above. Our own correction for the longest sound waves, which phono3py's mesh samples poorly, gives 6% of the conductivity. In grains of 100 nm, whose walls scatter every phonon, it is 0.51 W/(m K), or 93% as much. That includes 0.27 W/(m K) of tunnelling, which was calculated again with the walls' scattering added to the modes' widths. Of the heat in those grains, tunnelling aside, half is carried below 62 cm⁻¹ and nine tenths below 198, and the lowest three branches carry 53%. Tunnelling isn't calculated again for the mean values without four-phonon scattering and with one isotope of each element, but is held at 0.27 W/(m K).", "By the fitted force constants, the lowest optical mode at Γ is 40 cm⁻¹, with 78% of its kinetic energy on Cu and 14% on S; and the lowest mode of the waves that double the cell, at the zone-boundary point q = (1, 0, 0) ≡ (0, 1, 0), is 23 cm⁻¹, with 86% of its kinetic energy on Cu. Under 40 cm⁻¹ the fit can be off by tens of cm⁻¹, and can hide a weak instability. A mode can be low because its atoms are heavy, so these shares needn't show which atom is held most loosely.", "At 300 K its phonons are strongly damped. Heat then also shifts their frequencies, which is left out, and can change the value by a third or more.", "In its harmonic spectrum, by frozen waves, a mode at Γ or on the zone's boundary is too soft, beside the calculation's noise, to be sure of its frequency or that it's real.", "The remaining notes are on the crystal's structure and ground state.", "Calculated moments can open a gap as narrow as this crystal's in one that is really a metal, as r²SCAN's do in TaSe₂, though a real gap may also be wider."]}, "run_times": {"this_property": ["Drawing of randomly displaced supercells: 2 s on 4 vCPUs (AMD EPYC).", "r²SCAN+rVV10 single point, 74 runs (spin-polarised): from 42 s (60 atoms, 18 k-points) to 5.6 min (100 atoms, 40 k-points) on 16 vCPUs (AMD EPYC), summing to 2.2 h.", "phono3py and FourPhonon, phonon Boltzmann transport with three-phonon scattering and randomly sampled four-phonon processes, after a fit of force constants to given forces (10 atoms, 810 three-phonon q-points): 6.9 min on 16 vCPUs (AMD EPYC).", "Together these used 36 vCPU-hours."]}}